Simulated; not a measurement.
{"formula": "Pd3Ag2Au6", "space_group": "C2/m", "property": "Bader charges", "method": {"name": "r²SCAN, with Bader's analysis of the density", "program": "our DFT code", "known_error": "In our tests on over 100 crystals, our DFT code's and VASP's mean charges of an element differed by 0.01 e in the median, and by about 0.3 e at most, in perchlorates, where our DFT code's match a calculation with all the electrons."}, "notes": ["A Bader charge is not an oxidation state: in a salt it's usually smaller, and in an alloy it also counts how the atoms share the space.", "Our own script averages the atoms' charges, and gives any maximum of the density on a bond between two like atoms of a non-metal or metalloid to those atoms.", "Electrons between the atoms, as in an electride, count as an atom's unless the density has a maximum there.", "The values leave out spin–orbit coupling."], "structure": {"cell": {"a": 9.035, "b": 4.08, "c": 10.31, "beta": 105.06}, "sites": [["Pd", "2a", 0, 0, 0], ["Pd", "4i", 0.0916, 0, 0.6349], ["Ag", "4i", 0.1807, 0, 0.2736], ["Au", "4i", 0.2725, 0, 0.9078], ["Au", "4i", 0.365, 0, 0.5447], ["Au", "4i", 0.454, 0, 0.1826]], "relaxed_in": "r²SCAN", "starting_structure": "a calculated one from the Alexandria database"}, "values": {"mean_charges_e": {"Pd": 0.03, "Ag": 0.27, "Au": -0.11}, "mean_basin_volumes_Å3": {"Pd": 15.6, "Ag": 15.0, "Au": 17.8}}, "ground_state": {"method": "r²SCAN", "program": "our DFT code", "energy_above_hull_meV_per_atom": 0, "magnetic_order": "none"}, "run_times": {"this_property": ["Our DFT code, r²SCAN single point with Bader charges (11 atoms, 540 k-points): 48 s on 16 vCPUs (AMD EPYC)."]}}